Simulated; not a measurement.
{"formula": "Sc2Si2O7", "space_group": "C2/m", "property": "vacancy", "of": {"defect": "Si vacancy", "charge": 0}, "method": {"name": "r²SCAN supercell, relaxed in a fixed cell", "program": "dft", "known_error": "In 25 pure metals the vacancy's energy was 0.3 eV from the measured one on average and up to 1.1 eV off, and five vacancies other than O's in compounds with a gap were 0.2 to 1.1 eV too low; no alloy or metallic compound was checked, and of magnetic compounds only two oxides, whose O vacancies were 0.3 and 0.9 eV too high."}, "notes": ["Those differ slightly, which adds to the error of any difference between the runs, and can by itself fail a check.", "It is in a supercell of 88 atoms that repeats every 10.2 Å.", "In the compound the chemical potential of Si is at most its element's, and wherever it is lower, the vacancy costs less by as much.", "Only the neutral defect was calculated, though in a crystal with a gap a charged one may cost less.", "The remaining notes are on the crystal's structure and ground state.", "The gap in r²SCAN is typically 20 to 30% too narrow, by our tests."], "caution": "Some of these results are doubtful; see the notes after them.", "structure": {"cell": {"a": 6.514, "b": 8.5, "c": 4.688, "beta": 102.81}, "sites": [["Sc", "4g", 0, 0.3097, 0], ["Si", "4i", 0.2239, 0, 0.408], ["O", "2c", 0, 0, 0.5], ["O", "4i", 0.3939, 0, 0.7204], ["O", "8j", 0.2359, 0.1575, 0.2131]], "relaxed_in": "r²SCAN", "starting_structure": "a measured one from the Crystallography Open Database"}, "values": {"formation_energy_with_its_atom_put_in_its_element_eV": 13.74, "element_as": "Si (space group Fd-3m)", "change_of_net_moment_muB": 0.0}, "ground_state": {"method": "r²SCAN", "program": "dft", "energy_above_hull_meV_per_atom": 0, "magnetic_order": "none"}, "notes_on_the_results": {"notes": ["With no atom moved, it would take 18.82 eV in a run without spin, and perhaps far less with spin.", "Relaxing moves the nearest atoms: 4 O by between 0.85 Å inwards and 0.28 Å outwards. That counts only the distance from the site, and the whole move is up to 1.42 Å. The distances that shorten by 0.4 Å or more, to under 3.6 Å, are 1 O–Si from 2.69 to 1.73 Å, 2 O–O from 2.58 to 1.44 Å, 1 O–Sc from 3.92 to 2.98 Å, 1 O–Sc from 3.53 to 3.07 Å, 1 Si–Si from 3.51 to 2.93 Å, 1 O–Sc from 3.92 to 3.39 Å and 6 more, which may include new bonds. One further Si atom moves by 0.7 Å.", "The crystal's gap in r²SCAN is 4.95 eV, and the vacancy leaves 4.0 electrons in it, about 0.7 eV above the valence band, and 2.0 electrons in it, about 1.7 eV above the valence band, and 2.0 empty states in it, about 4.6 eV above the valence band. Further filled levels lie up to about 0.1 eV above the valence band.", "A learned potential (PET-OMat) gave DFT its first guess. It also pushed the atoms around this vacancy to look for other minima, and the lowest that it reached in that way led DFT to a higher form. Six further starting structures for DFT had a new bond or two between the vacancy's anions. One of those gave the lowest form. Also relaxed: the same site from a starting structure with bonded anions, 0.64 eV higher (its largest move is O's 1.88 Å, its shortest new contact is O–O at 1.42 Å and its highest filled level lies about 1.2 eV above the valence band); the same site from a starting structure with bonded anions, 0.76 eV higher (its largest move is O's 0.89 Å, its shortest new contact is O–O at 1.31 Å and its highest filled level lies about 0.9 eV above the valence band); the same site from the undistorted crystal, 0.92 eV higher (its largest move is O's 0.86 Å, its shortest new contact is O–O at 1.46 Å and its highest filled level lies about 1.6 eV above the valence band); the same site from a pushed guess, 0.99 eV higher; the same site from a starting structure with bonded anions, 1.19 eV higher; the same site from a starting structure with bonded anions, 1.51 eV higher."]}, "run_times": {"this_property": ["The learned potential PET-OMat, relaxations of a supercell with a vacancy (87 atoms, 1 defect position): 2.5 min on 16 vCPUs (AMD EPYC).", "r²SCAN relaxation in a fixed cell, 12 runs (9 k-points): from 42 s (87 atoms, 8 steps) to 2.4 min (87 atoms, spin-polarised, 11 steps) on 16 vCPUs (AMD EPYC), summing to 17 min.", "r²SCAN single point, 20 runs (87 atoms): from 25 s (9 k-points) to 2.5 min (9 k-points, spin-polarised) on 16 vCPUs (AMD EPYC), summing to 18 min.", "r²SCAN single point, 2 runs (11 atoms): 7 s (72 k-points) and 7 s (128 k-points) on 4 vCPUs (AMD EPYC).", "r²SCAN single point, 4 runs (87 atoms, 9 k-points, spin-polarised): 2.6 to 3.1 min each on 16 vCPUs (AMD EPYC), summing to 12 min.", "Together these used 13 vCPU-hours.", "Its runs, timed or not, include those on the perfect crystal, but not any shared ones behind its element's energy."]}}